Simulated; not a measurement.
{"formula": "HfS2", "space_group": "R-3m", "property": "point defect", "of": {"defect": "F on S's site"}, "method": {"name": "HSE06 supercell at one k-point, with the atoms held where r²SCAN+rVV10 left them after a search in PBEsol, and corrected for its size", "program": "VASP 6.6.1, with our DFT code for the band gap and the permittivities, and pydefect 0.10.1 for the correction", "known_error": "Twenty donors' levels were 0.13 eV from measured ones on average, but the eight deeper than 0.1 eV were 0.3 off and the worst 1.2."}, "notes": ["Charges from +1 to −1 were calculated, in a supercell of 48 atoms whose images lie 10.3 Å apart. There, at one mean-value k-point, away from Γ, VASP relaxed eight defect structures with PBEsol, and then, with r²SCAN+rVV10, the best at each charge that the defect held. A relaxation stops, often at its first step in the second functional, once it is predicted to gain under 4 meV more in the first or 8 meV in the second, and that gain is counted. One that runs out of steps may have up to 50 meV left. The size correction (after Kumagai and Oba) uses a static permittivity of 5 to 36 by axis.", "Only the nearest neighbours are listed, so longer bonds may be left out.", "A shallow level's depth isn't the hybrid's own, since the model takes its mass and permittivity from the study in r²SCAN.", "The remaining notes are on the crystal's structure and ground state.", "The gap in r²SCAN+rVV10 is typically 20 to 30% too narrow, by our tests."], "caution": "Some of these results are doubtful; see the notes after them.", "structure": {"cell": {"a": 3.633, "c": 18.021}, "sites": [["Hf", "3a", 0, 0, 0], ["S", "6c", 0, 0, 0.2536]], "relaxed_in": "r²SCAN+rVV10", "starting_structure": "a calculated one from the Alexandria database"}, "values": {"host_band_gap_eV": 1.78, "stable_charges": [1, 0], "transition_levels": [{"charges": "+1/0", "above_valence_band_eV": 1.76, "below_conduction_band_eV": 0.02, "kind": "shallow donor"}]}, "ground_state": {"method": "r²SCAN+rVV10", "program": "our DFT code", "energy_above_hull_meV_per_atom": 7, "magnetic_order": "none"}, "notes_on_the_results": {"notes": ["VASP then ran HSE06 on two of the defect's structures and on the perfect cell, with the atoms held. Those are the states that were stable in r²SCAN or might become so, and the hybrid hasn't tested any other charge. The valence-band top is the perfect cell's highest level, moved by r²SCAN's step from its k-point to the true top, and the gap of 1.8 eV is HSE06's by our DFT code. These values leave out spin–orbit coupling, which hardly changes the ground state's gap.", "As the Fermi level rises through the gap, the defect's charge goes from +1 to 0. (+1/0) is shallow: no deeper state of its electron was found, and a hydrogen-like model with a calculated band mass of 0.48 free-electron masses binds it by roughly 0.019 eV. No negative state was found to be stable in the gap.", "Counting from the valence-band top, the study from r²SCAN+rVV10's energies, in the same gap, has (+1/0) shallow, about 0.019 eV from the conduction-band bottom by a hydrogen-like model.", "At a charge of +1, it has 3 Hf at 2.30 to 2.34 Å, where S had 3 Hf at 2.54 Å, and lies 0.7 Å off the site.", "In HSE06 some of the charge is in a band at a charge of 0, so that state is left out.", "At a charge of −1 the extra electrons spread widely from each of the search's usual starting structures that settled in PBEsol, whose conduction band lies too low. So four distorted starting structures were relaxed again at a k-point where that band lies 0.28 eV higher. None gave a settled structure with those electrons localised in the gap. A DX centre isn't ruled out.", "These further numbers aren't settled. A state at a charge of 0 isn't counted, since some of the charge is in a band. If it is counted, then by HSE06's own states, at +1 and 0, (+1/0) lies 0.13 eV inside the conduction band. The energy of so spread an electron depends on the cell. At its one k-point, the perfect crystal's lowest empty level lies 0.33 eV above the conduction-band bottom, and the electron gains up to 0.12 eV by exchange with itself.", "The remaining notes are on the crystal's structure and ground state.", "The crystal lies 7 meV per atom above another structure of this formula, in space group P-3m1."]}, "run_times": {"this_property": ["Our DFT code, r²SCAN single point, 2 runs (3 atoms): 3 s (196 k-points) and 4 s (500 k-points) on 4 vCPUs (AMD EPYC).", "Our DFT code, r²SCAN single point with band energies, 3 runs (3 atoms): from 5 s (196 k-points, bands at 16 k-points) to 6 s (196 k-points, bands at 99 k-points) on 4 vCPUs (AMD EPYC), summing to 16 s.", "Our DFT code, HSE06 single point with band energies (3 atoms, 256 k-points, bands at 3 k-points): 31 s on 16 vCPUs (AMD EPYC).", "Our DFT code, r²SCAN DFPT Γ-point phonons, permittivity and Born charges with their ground state (3 atoms, 242 k-points, further k-points of its own for the field's response): 21 s on 4 vCPUs (AMD EPYC).", "pydefect, finite-size charge corrections, 8 runs: 2 to 3 s each on 4 vCPUs, summing to 17 s.", "Its runs, timed or not, include those on the perfect crystal, and the semilocal search for the defect's structures."]}}